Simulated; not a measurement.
{"formula": "Ba4CuInS6", "space_group": "P2_1/c", "property": "refractive index and optical absorption", "method": {"name": "r²SCAN+rVV10 by independent particles, moved to HSE06's gap, without excitons, local fields, phonons or spin–orbit coupling", "program": "dft", "known_error": "In our tests on 54 crystals with direct gaps over 1.2 eV, it missed the refractive index measured below the gap by 3% on average, while Abbe numbers were about a quarter too high, and absorption near the edge was often only half the measured."}, "notes": ["The onsets share the error of HSE06's gap. In our tests on 80 compounds of Cu or Ag, HSE06 missed the measured gap by 0.35 eV on average, and was usually too narrow.", "The remaining notes are on the crystal's structure and ground state.", "r²SCAN+rVV10 puts Cu's and Ag's filled d levels too high, so such a compound's gap is typically 0.6 to 1.1 eV too narrow, and can close."], "structure": {"cell": {"a": 8.782, "b": 8.787, "c": 17.661, "beta": 105.22}, "sites": [["Ba", "4e", 0.0921, 0.2486, 0.4562], ["Ba", "4e", 0.2146, 0.0835, 0.711], ["Ba", "4e", 0.2597, 0.5663, 0.7834], ["Ba", "4e", 0.3914, 0.74, 0.0402], ["Cu", "4e", 0.1102, 0.6593, 0.3596], ["In", "4e", 0.4481, 0.1228, 0.1324], ["S", "4e", 0.005, 0.1864, 0.2725], ["S", "4e", 0.0921, 0.6246, 0.9287], ["S", "4e", 0.1889, -0.0012, 0.0986], ["S", "4e", 0.3227, 0.4975, 0.3999], ["S", "4e", 0.4099, 0.1236, 0.5708], ["S", "4e", 0.4812, 0.6872, 0.2263]], "relaxed_in": "r²SCAN+rVV10", "starting_structure": "a guess, made by putting other elements into another crystal's structure, and relaxing or resizing it with learned potentials"}, "values": {"refractive_index_at_long_wavelengths": 2.26, "electronic_permittivity": 5.1, "refractive_index_at_589_nm": 2.38, "refractive_index_at_589_nm_by_polarisation": {"along b": 2.36, "at 7° from c": 2.36, "nearly perpendicular to the bc plane": 2.41}, "birefringence_at_long_wavelengths": 0.038, "birefringence_at_589_nm": 0.047, "abbe_number": null, "onset_of_direct_absorption_at_1_per_μm_eV": 2.83, "onset_above_band_gap_eV": 0.35, "onset_of_direct_absorption_at_10_per_μm_eV": 3.49, "direct_absorption_at_589_nm_per_μm": 0, "efficiency_of_an_ideal_solar_cell_0.5_μm_thick_by_direct_absorption_percent": 7.0}, "ground_state": {"method": "r²SCAN+rVV10", "program": "dft", "energy_above_hull_meV_per_atom": 0, "magnetic_order": "none"}, "notes_on_the_results": {"notes": ["Every transition is moved up by 0.82 eV, which makes the least direct gap 2.49 eV, as in HSE06. That is also its band gap.", "The transition across r²SCAN+rVV10's least direct gap, at Γ, is forbidden or nearly so: its Kane energy 2|p|²/m is under 0.01 eV. The first transition at that point whose mean Kane energy is 1 eV or more lies 1.01 eV higher.", "Direct absorption that is under 1 per μm, but can still matter in a thick piece, begins at the least direct gap of 2.49 eV.", "Some polarisation reaches 1 per μm at 2.70 eV, and at 2.99 eV all of them do, a spread of 0.29 eV. The first polarisation lies along b and the last at 37° from a, 90° apart.", "Up to 9 eV, the mean ε₂, smoothed by 0.1 eV, has a peak of 7.8 at 6.8 eV.", "The mean index rises by 0.1181 from 656 to 486 nm, for an Abbe number of 11.7, which doesn't count, since the crystal absorbs at or near those wavelengths.", "Sunlight (AM1.5G) offers 6.4 mA/cm² above the band gap of 2.49 eV, of which a film 500 nm thick on a mirror, with no reflection at its front, absorbs 3.5. With only the radiative loss of a perfect absorber with that gap, a film's efficiency would be 7.0%."]}, "run_times": {"this_property": ["HSE06 single point with band energies (48 atoms, 4 k-points, bands at 6 k-points): 36 s on 32 vCPUs (AMD EPYC).", "r²SCAN+rVV10 single point with independent-particle optics (48 atoms, 18 k-points, 529 bands, k·p interpolation between the k-points): 3.7 min on 16 vCPUs (Intel Xeon).", "r²SCAN+rVV10 single point with independent-particle optics (48 atoms, 18 k-points, 1 k-point for the optics, 166 empty bands): 58 s on 16 vCPUs (AMD EPYC).", "Together these used 93 vCPU-minutes."]}}